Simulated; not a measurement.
{"formula": "C14H8Fe2N2O8Se2", "space_group": "P2_1", "property": "Bader charges", "method": {"name": "r²SCAN+rVV10, with Bader's analysis of the density", "program": "our DFT code", "known_error": "In our tests on over 100 crystals, our DFT code's and VASP's mean charges of an element differed by 0.01 e in the median, and by about 0.3 e at most, in perchlorates, where our DFT code's match a calculation with all the electrons."}, "notes": ["Sites are numbered by element in the order of the structure's list, and are given only where an element's atoms differ by 0.05 e or more.", "A Bader charge is not an oxidation state: in a salt it's usually smaller, and in an alloy it also counts how the atoms share the space.", "Our own script averages the atoms' charges, and gives any maximum of the density on a bond between two like atoms of a non-metal or metalloid to those atoms."], "caution": "The crystal's structure or ground state is in some doubt; see the notes after the results.", "values": {"mean_charges_e": {"N": -0.49, "H": 0.1, "Fe": 0.73, "C": 0.51, "O": -1.03, "Se": -0.11}, "charges_of_unlike_sites_e": {"N1": -1.28, "N2": 0.29, "C1": 0.27, "C2": 1.0, "C3": 0.27, "C4": 0.42, "C5": 0.98, "C6": 0.01, "C7": 1.0, "C8": -0.01, "C9": 0.98, "C10": 0.01, "C11": 0.99, "C12": 0.98, "C13": 0.0, "C14": 0.27, "O1": -1.2, "O2": -1.2, "O3": -1.19, "O4": -0.53, "O5": -0.51, "O6": -1.19, "O7": -1.2, "O8": -1.2}, "mean_basin_volumes_Å3": {"N": 9.2, "H": 5.6, "Fe": 9.9, "C": 9.9, "O": 18.7, "Se": 27.6}}, "structure": {"cell": {"a": 7.444, "b": 10.289, "c": 11.78, "beta": 104.1}, "sites": [["N", "2a", -0.0034, -0.0016, 0.1406], ["N", "2a", 0.3916, 0.192, 0.8815], ["H", "2a", 0.0147, 0.123, 0.0035], ["H", "2a", 0.0998, 0.3779, 0.7438], ["H", "2a", 0.0809, 0.7633, 0.2375], ["H", "2a", 0.1877, 0.638, 0.9424], ["H", "2a", 0.2519, 0.5038, 0.8097], ["H", "2a", 0.2659, 0.0627, 0.0346], ["H", "2a", 0.3466, 0.6314, 0.2262], ["H", "2a", 0.4713, 0.4264, 0.9769], ["Fe", "2a", 0.1001, 0.8028, 0.6786], ["Fe", "2a", 0.2293, 0.2175, 0.3698], ["C", "2a", 0.0392, 0.619, 0.9188], ["C", "2a", 0.0477, 0.9698, 0.6812], ["C", "2a", 0.1074, 0.4773, 0.7747], ["C", "2a", 0.1507, 0.9248, 0.1375], ["C", "2a", 0.1728, 0.8129, 0.5475], ["C", "2a", 0.1776, 0.8017, 0.1915], ["C", "2a", 0.2652, 0.2301, 0.5226], ["C", "2a", 0.2809, 0.9691, 0.0772], ["C", "2a", 0.3195, 0.7877, 0.775], ["C", "2a", 0.3266, 0.7259, 0.1849], ["C", "2a", 0.3564, 0.3613, 0.3686], ["C", "2a", 0.3988, 0.1009, 0.359], ["C", "2a", 0.4313, 0.8935, 0.0716], ["C", "2a", 0.454, 0.772, 0.1253], ["O", "2a", 0.0055, 0.077, 0.681], ["O", "2a", 0.2273, 0.8162, 0.4643], ["O", "2a", 0.2883, 0.2436, 0.6218], ["O", "2a", 0.2636, 0.2409, 0.9175], ["O", "2a", 0.3925, 0.077, 0.8519], ["O", "2a", 0.4369, 0.4566, 0.3693], ["O", "2a", 0.4608, 0.7708, 0.8391], ["O", "2a", 0.4872, 0.5268, 0.644], ["Se", "2a", 0.0296, 0.583, 0.627], ["Se", "2a", 0.0706, 0.277, 0.1748]], "relaxed_in": "r²SCAN+rVV10", "starting_structure": "a measured one from the Crystallography Open Database"}, "ground_state": {"method": "r²SCAN+rVV10", "program": "our DFT code", "energy_above_hull_meV_per_atom": 366, "magnetic_order": "none"}, "notes_on_the_results": {"notes": ["The basins leave out 2% of the cell, where the density is under 0.001 electrons per bohr³.", "The remaining notes are on the crystal's structure and ground state.", "Its volume ends 7% smaller than in the measured structure from which it began. The calculation leaves out thermal and zero-point expansion.", "In our tests on crystals of molecules, so narrow a gap in r²SCAN+rVV10 was typically 40 to 50% narrower than HSE06's."]}, "run_times": {"this_property": ["Our DFT code, r²SCAN+rVV10 single point with Bader charges (72 atoms, 54 k-points): 80 s on 16 vCPUs (Intel Xeon)."]}}